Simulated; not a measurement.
{"formula": "BaTi4O9", "space_group": "Pmmn", "property": "the electronic and static permittivities, Born charges and optical vibrations at Γ", "method": {"name": "the dielectric response, starting from the crystal as relaxed in r²SCAN+D4", "program": "our DFT code", "run_in": "r²SCAN+D4", "as_run": ["Our DFT code calculated the response to a field by perturbation theory in r²SCAN, and the vibrations at Γ from displacements in r²SCAN+D4, for the relaxed crystal."], "by_quantity": ["birefringence: r²SCAN, of the electrons alone, at long wavelengths; in size", "electronic permittivity: r²SCAN", "refractive index: r²SCAN, of the electrons alone, at long wavelengths"], "in_general": "Perturbation theory gives the electronic permittivity and, except in most magnets, the Born charges. Where it can't take the ground state's functional, another stands in. Harmonic vibrations give the ions' part. Against measurements, r²SCAN's electronic permittivity was typically 5% off (HSE06's 2%), at worst 31% high or 66% low, and the top frequency 3%. Across 120 crystals, r²SCAN's static permittivity was typically 4% off below 20, and 21% above. Our DFT code gives the electrons' response and force constants. A repeat uses VASP. Our own scripts take slopes where runs give only forces or Berry phases, impose symmetry and sum rules, find the modes, and apply Gonze and Lee's formulas."}, "notes": ["Our DFT code calculated the response to a field by perturbation theory in r²SCAN, and the vibrations at Γ from displacements in r²SCAN+D4, for the relaxed crystal."], "values": {"electronic_permittivity": "5.22 (in r²SCAN)", "static_permittivity": 44.6, "refractive_index": "2.284 (in r²SCAN)", "birefringence": "0.073 (in r²SCAN)", "lowest_optical_vibration_at_Γ_in_cm⁻¹": 50, "highest_vibration_at_Γ_without_the_longitudinal_shift_in_cm⁻¹": 889, "highest_vibration_at_Γ_with_the_longitudinal_shift_in_cm⁻¹": 956}, "structure": {"origin_choice": 2, "cell": {"a": 3.778, "b": 14.542, "c": 6.306}, "sites": [["Ba", "2a", 0.25, 0.25, 0.2122], ["Ti", "4e", 0.25, 0.5379, 0.6951], ["Ti", "4e", 0.25, 0.6285, 0.2481], ["O", "2b", 0.25, 0.75, 0.1594], ["O", "4e", 0.25, 0.0104, 0.3487], ["O", "4e", 0.25, 0.0996, 0.7587], ["O", "4e", 0.25, 0.595, 0.939], ["O", "4e", 0.25, 0.6513, 0.5439]], "relaxed_in": "r²SCAN+D4", "starting_structure": "a calculated one from the Materials Project"}, "notes_on_the_results": {"notes": ["Electronic permittivity ε∞, with the ions held: 5.27 along a, 5.02 along b and 5.36 along c, with a mean of 5.22. Well below the gap and above the vibrations, the mean gives a refractive index of 2.284, and the birefringence is 0.073.", "Born charges in e, as means over directions, with their range over an element's sites: Ba +2.91, Ti +5.03 to +6.35, O −3.17 to −2.68.", "Static permittivity, with the ions free and the cell held: 54.4 along a, 36.3 along b and 43.2 along c, with a mean of 44.6. Of the 39.4 that the ions add to the mean, 5.47 comes from the vibration at 138 cm⁻¹ (kinetic energy 67% Ti and 33% O), 5.10 from that at 68 cm⁻¹ (69% Ba, 18% O and 13% Ti) and 4.73 from that at 272 cm⁻¹ (54% O and 46% Ti). The lowest vibration that adds 0.1 or more is at 57 cm⁻¹ (41% O, 40% Ti and 19% Ba), and adds 2.45. The polar vibrations' mean frequency, weighted by what each adds and taken over inverse squares, is 103 cm⁻¹.", "Optical vibrations at Γ, without the longitudinal shift, run from 50 to 889 cm⁻¹, and number 81. The lowest one's kinetic energy is 92% Ba, and the highest one's 89% O and 11% Ti. With the field that a long polar wave brings, the highest frequency in any direction is 956 cm⁻¹, and that vibration's kinetic energy is 80% O and 20% Ti."]}, "run_times": {"this_calculation": ["Our DFT code, r²SCAN+D4 finite-difference Γ-point phonons with their ground state (28 atoms, 24 k-points): 2.4 min on 16 vCPUs (AMD EPYC).", "Our DFT code, r²SCAN DFPT permittivity and Born charges with their ground state (28 atoms, 24 k-points, further k-points of its own for the field's response): 34 s on 16 vCPUs (Intel Xeon).", "Together these used 47 vCPU-minutes."]}}